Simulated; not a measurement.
{"formula": "Ba3PtAl10O20", "space_group": "C2/m", "property": "refractive index and optical absorption", "method": {"name": "r²SCAN by independent particles, moved to HSE06's gap, without excitons, local fields, phonons or spin–orbit coupling", "program": "dft", "known_error": "In our tests on 54 crystals with direct gaps over 1.2 eV, it missed the refractive index measured below the gap by 3% on average, while Abbe numbers were about a quarter too high, and absorption near the edge was often only half the measured."}, "notes": ["If p, d or f levels of Pt form a band edge, spin–orbit coupling mixes them, which can brighten a weak or forbidden transition, though not one that parity forbids, and can shrink the spread between polarisations.", "If this gap lies between the filled and the empty d levels of Pt, excitations within that shell can absorb light far below it.", "The onsets share the error of HSE06's gap. We have no test on such crystals, and in our tests on nine compounds of Pd, Pt or Ir without moments, none an oxide, fluoride or chloride, HSE06 missed the measured gap by 0.3 eV on average, either way.", "Coordinates of k are in the reciprocal axes of the conventional cell.", "The remaining notes are on the crystal's structure and ground state.", "In our tests on compounds of Rh, Ir, Pd, Pt or Au with oxygen or a halogen, the gap in r²SCAN was typically 30 to 50% narrower than HSE06's, which may itself be too wide."], "caution": "Some of these results are doubtful; see the notes after them.", "structure": {"cell": {"a": 15.602, "b": 11.342, "c": 5.053, "beta": 108.05}, "sites": [["Ba", "2a", 0, 0, 0], ["Ba", "4i", 0.2771, 0, 0.2565], ["Pt", "2b", 0, 0.5, 0], ["Al", "4h", 0, 0.3642, 0.5], ["Al", "8j", 0.1358, 0.2862, 0.1639], ["Al", "8j", 0.1471, 0.1399, 0.6602], ["O", "4i", 0.1068, 0, 0.5323], ["O", "4i", 0.4361, 0, 0.5933], ["O", "8j", 0.0702, 0.3741, 0.8804], ["O", "8j", 0.0856, 0.2549, 0.4328], ["O", "8j", 0.1382, 0.1515, 0.9976], ["O", "8j", 0.2385, 0.3562, 0.3082]], "relaxed_in": "r²SCAN", "starting_structure": "a guess, made by putting other elements into another crystal's structure, and relaxing or resizing it with learned potentials"}, "values": {"refractive_index_at_long_wavelengths": 1.75, "electronic_permittivity": 3.05, "refractive_index_at_589_nm": 1.77, "refractive_index_at_589_nm_by_polarisation": {"nearly perpendicular to the bc plane": 1.75, "along b": 1.76, "at 8° from c": 1.79}, "birefringence_at_long_wavelengths": 0.038, "birefringence_at_589_nm": 0.042, "abbe_number": 51, "onset_of_direct_absorption_at_1_per_μm_eV": 5.21, "onset_above_band_gap_eV": 0.59, "onset_of_direct_absorption_at_10_per_μm_eV": 6.46, "direct_absorption_at_589_nm_per_μm": 0, "efficiency_of_an_ideal_solar_cell_0.5_μm_thick_by_direct_absorption_percent": 0.0}, "ground_state": {"method": "r²SCAN", "program": "dft", "energy_above_hull_meV_per_atom": 0, "magnetic_order": "none"}, "notes_on_the_results": {"notes": ["Every transition is moved up by 1.41 eV, which makes the least direct gap 4.66 eV, as in HSE06. The band gap in HSE06 is 4.63 eV, and without phonons nothing is absorbed between the two.", "The transition across r²SCAN's least direct gap, at the zone-boundary point k = (0, 0, 0.5), is forbidden or nearly so: its Kane energy 2|p|²/m is under 0.01 eV. The first transition at that point whose mean Kane energy is 1 eV or more lies 2.20 eV higher.", "Direct absorption that is under 1 per μm, but can still matter in a thick piece, begins at the least direct gap of 4.66 eV.", "Some polarisation reaches 1 per μm at 5.01 eV, but from 5.41 to 5.86 eV none does, and only at 5.90 eV do they all. The first polarisation lies nearly perpendicular to the ab plane and the last at 17° from a, 68° apart. In between, the strongest absorption falls back to 0.47 per μm, at 5.48 eV.", "Up to 12 eV, the mean ε₂, smoothed, has peaks of 0.19 at 5.3 eV, 2.2 at 6.9 eV and 2.9 at 9.7 eV.", "A weaker band lies below the main absorption, and the onset at 1 per μm may be either's."]}, "run_times": {"this_property": ["HSE06 single point with band energies (34 atoms, 12 k-points, bands at 3 k-points): 30 s on 16 vCPUs (AMD EPYC).", "r²SCAN single point with independent-particle optics, 2 runs (34 atoms, 40 k-points): 18 s (1 k-point for the optics, 72 empty bands) and 3.8 min (115 empty bands) on 16 vCPUs (AMD EPYC).", "Together these used 73 vCPU-minutes."]}}